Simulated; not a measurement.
{"formula": "Cu2HgSiSe4", "space_group": "Pmn2_1", "property": "point defect", "of": {"defect": "Cu vacancy"}, "method": {"name": "r²SCAN supercell at one k-point, searched from several starting structures in PBEsol, corrected for its size, and set against HSE06's band edges", "program": "VASP 6.6.1, with our DFT code for the band edges and the permittivity, and pydefect 0.10.1 for the correction", "known_error": "This sort of defect wasn't checked systematically, but donors' levels deeper than 0.1 eV were 0.4 eV from measured ones on average, and anion vacancies' 0.6 eV; formation energies were 0.5 eV off for Schottky and Frenkel pairs, nearly all in halides, and a like calculation of neutral oxygen vacancies was 0.8 eV off."}, "notes": ["The remaining notes are on the crystal's structure and ground state.", "The ground state's two gaps alone don't show whether spin–orbit coupling has inverted the bands.", "r²SCAN puts Cu's and Ag's filled d levels too high, so such a compound's gap is typically 0.6 to 1.1 eV too narrow, and can close."], "caution": "Some of these results are doubtful; see the notes after them.", "structure": {"cell": {"a": 8.035, "b": 6.81, "c": 6.589}, "sites": [["Cu", "4b", 0.2517, 0.1738, 0], ["Hg", "2a", 0, 0.6493, 0.002], ["Si", "2a", 0, 0.3214, 0.4939], ["Se", "2a", 0, 0.2886, 0.8426], ["Se", "2a", 0, 0.6492, 0.4066], ["Se", "4b", 0.2268, 0.1574, 0.3642]], "relaxed_in": "r²SCAN", "starting_structure": "a calculated one from the Materials Project"}, "values": {"host_band_gap_eV": 1.05, "stable_charges": [0, -1], "transition_levels": [{"charges": "0/-1", "above_valence_band_eV": 0.04, "below_conduction_band_eV": 1.01, "kind": "shallow acceptor"}], "formation_energy_with_fermi_level_at_valence_band_top_eV": {"0": 0.61, "-1": 0.65}, "formation_energy_with_fermi_level_in_mid_gap_eV": 0.13, "growth_for_these_energies": {"favours_the_defect": "most", "chemical_potentials_from_elements_at_0_K_eV": {"Cu": -0.12}, "in_equilibrium_with": ["solid Cu₃SiSe₄ from OQMD", "solid Hg₂SiSe₄ (structure by analogy)"]}, "opposite_growth": {"chemical_potentials_from_elements_at_0_K_eV": {"Cu": -0.06}, "in_equilibrium_with": ["elemental Hg", "solid Cu₃SiSe₄ from OQMD"], "adds_to_formation_energy_eV": 0.06}}, "ground_state": {"method": "r²SCAN", "program": "our DFT code", "energy_above_hull_meV_per_atom": 0, "magnetic_order": "none"}, "notes_on_the_results": {"notes": ["Charges from +1 to −1 were calculated, in a supercell of 48 atoms whose images lie 9.5 Å apart. There, at one mean-value k-point, away from Γ, VASP relaxed six defect structures with PBEsol, and then, with r²SCAN, the best at each charge that the defect held. A relaxation stops, often at its first step in the second functional, once it is predicted to gain under 4 meV more in the first or 8 meV in the second, and that gain is counted. One that runs out of steps may have up to 50 meV left. The size correction (after Kumagai and Oba) uses a static permittivity of 11.8 to 17.4 by axis, from our DFT code's perturbation theory with r²SCAN. That functional gives this crystal a direct gap of only 0.30 eV, so the permittivity is a rough one, from a coarse k-mesh that avoids the points of high symmetry.", "Aligned by the mean electrostatic potential, HSE06's valence-band top lies 0.58 eV below r²SCAN's, and its conduction-band bottom 0.16 eV above r²SCAN's, whose gap is 0.31 eV with the supercell's settings. These values leave out spin–orbit coupling, which narrows the ground state's gap by 0.02 eV. Unless it is said below, a deep level stays put while those edges move, so its depth changes by that edge's shift.", "The level (0/−1) is shallow: no deeper state of its hole was found by a search that began in PBEsol, and a hydrogen-like model with a calculated band mass of 0.55 free-electron masses binds it by roughly 0.037 eV.", "At a charge of −1, its 4 nearest Se (at first 2.40 to 2.43 Å away) move about 0.1 Å inwards.", "With the Fermi level less than 0.40 eV below the conduction-band bottom its energy is below zero, so it would form until it had pushed the Fermi level back."]}, "run_times": {"this_property": ["Our DFT code, HSE06 single point with band energies (16 atoms, 54 k-points, bands at 1 k-point): 3.5 min on 16 vCPUs (AMD EPYC).", "Our DFT code, r²SCAN single point with band energies (16 atoms, 54 k-points, bands at 4 k-points): 27 s on 4 vCPUs (AMD EPYC).", "Our DFT code, r²SCAN DFPT permittivity and Born charges with their ground state (16 atoms, 36 k-points): 6.0 min on 16 vCPUs (AMD EPYC).", "Our DFT code, r²SCAN DFPT Γ-point phonons with their ground state (16 atoms, 36 k-points): 62 min on 16 vCPUs (AMD EPYC).", "pydefect, finite-size charge corrections, 5 runs: 2 to 3 s each on 4 vCPUs (Intel Xeon), summing to 12 s.", "Its runs, timed or not, include those on the perfect crystal, and any on an element, but not those behind its hull of competing phases."]}}